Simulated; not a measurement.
{"formula": "Na2Ti6O13", "space_group": "C2/m", "property": "relaxed structure and ground state", "method": {"name": "r²SCAN+rVV10", "program": "dft", "in_general": "The crystal is relaxed with density functional theory in a plane-wave PAW code, using r²SCAN+rVV10, with spin. That is r²SCAN, a meta-GGA functional, with the nonlocal rVV10 term for dispersion forces. DFT starts from a learned potential's guess (PET-MAD or PET-OMat) where that lies near the starting structure, and from the starting structure too where the guess goes far. A few collinear magnetic orders are tried wherever a moment survives, and the relaxation keeps the starting symmetry unless such an order lowers it. All this is at 0 K, for perfectly ordered crystals, without zero-point energy, spin–orbit coupling or a Hubbard U."}, "structure": {"cell": {"a": 15.027, "b": 3.721, "c": 9.184, "beta": 98.82}, "sites": [["Na", "4i", 0.4613, 0, 0.2663], ["Ti", "4i", 0.1147, 0, 0.0964], ["Ti", "4i", 0.1649, 0, 0.4359], ["Ti", "4i", 0.227, 0, 0.7693], ["O", "2a", 0, 0, 0], ["O", "4i", 0.069, 0, 0.2923], ["O", "4i", 0.1254, 0, 0.6149], ["O", "4i", 0.163, 0, 0.9137], ["O", "4i", 0.2408, 0, 0.2473], ["O", "4i", 0.2976, 0, 0.5707], ["O", "4i", 0.356, 0, 0.881]], "relaxed_in": "r²SCAN+rVV10", "starting_structure": "a measured one from the Crystallography Open Database", "before_relaxation": {"space_group": "C2/m", "cell": {"a": 15.11, "b": 3.744, "c": 9.169, "beta": 98.98}, "sites": [["Na", "4i", 0.4611, 0, 0.2658], ["Ti", "4i", 0.1144, 0, 0.0973], ["Ti", "4i", 0.1663, 0, 0.4364], ["Ti", "4i", 0.228, 0, 0.7709], ["O", "2a", 0, 0, 0], ["O", "4i", 0.0705, 0, 0.2924], ["O", "4i", 0.1266, 0, 0.6141], ["O", "4i", 0.1637, 0, 0.9132], ["O", "4i", 0.24, 0, 0.2447], ["O", "4i", 0.297, 0, 0.5713], ["O", "4i", 0.3567, 0, 0.883]]}}, "values": {"volume_Å3_per_atom": 12.08, "density_g_per_cm3": 3.54, "formation_energy_eV_per_atom": -3.196, "cohesive_energy_eV_per_atom": 6.47, "band_gap_eV": 3.48, "least_direct_gap_eV": 3.48, "magnetic_order": "none"}, "measured": ["Measured at an unlisted temperature: a = 15.110 Å, b = 3.744 Å, c = 9.169 Å and β = 98.98° (Kataoka et al., Chemistry of Materials, 2011; COD 4000748). The relaxed volume is 1.0% smaller. In the measured cell, the relaxed fractional coordinates put every atom within 0.03 Å of its measured place."], "notes_on_the_results": {"notes": ["Relaxed Na₂Ti₆O₁₃: space group C2/m, 21 atoms in the primitive cell, 12.08 Å³ per atom, 3.54 g/cm³", "Neighbours: Na has 10 O (4 at 2.45 to 2.60 and 6 at 2.96 to 3.29 Å) [2 more O at 3.65 to 3.70 Å]. Ti1 and Ti3 have 6 O at 1.75 to 2.25 Å [TiO₆ octahedron, uneven bonds, angles 77 to 104°]. Ti2 has 6 O at 1.80 to 2.21 Å [TiO₆ octahedron, uneven bonds, angles 77 to 109°]. O1 has 2 Ti at 1.81 Å (180° apart) and 4 Na at 3.20 Å. O2 has 2 Ti at 1.80 and 2.02 Å (108° apart) and 2 Na at 2.45 Å. O3 has 2 Ti at 1.83 and 1.92 Å (109° apart) and 2 Na at 2.60 Å. O4 has 2 Ti at 1.75 and 1.93 Å (169° apart) and 2 Na at 2.96 Å. O5 has 4 Ti (2 at 1.93, 1 at 2.17 and 1 at 2.21 Å, the nearest two 148° apart). O6 has 4 Ti (2 at 1.95, 1 at 2.18 and 1 at 2.25 Å). O7 has 3 Ti (2 at 1.92 and 1 at 2.05 Å). The shortest Ti–Ti distance is 3.06 Å, Na–Ti 3.36 Å and Na–Na 3.72 Å.", "Formation energy: −3.196 eV per atom, from bcc Na (space group Im-3m), ω-Ti (space group P6/mmm, lower in r²SCAN+rVV10 than its usual form) and O₂ molecules.", "Magnetism: no moments survive from a start with parallel spins.", "Band gap (r²SCAN+rVV10): 3.48 eV, direct, at a point near k = (1, 0.34, 0). The valence bands are as high at a point near k = (0.38, 0.42, −0.2), to within 0.01 eV. Here k is in the reciprocal axes of the conventional cell."]}, "run_times": {"this_calculation": ["r²SCAN+rVV10 single point (21 atoms, 48 k-points, spin-polarised): 8 s on 16 vCPUs (AMD EPYC).", "r²SCAN+rVV10 single point (21 atoms, 150 k-points): 24 s on 4 vCPUs (Intel Xeon 6975P-C).", "r²SCAN+rVV10 relaxation (21 atoms, 48 k-points, 6 steps): 21 s on 4 vCPUs (Intel Xeon 6975P-C).", "r²SCAN+rVV10 single point with band energies, 2 runs (21 atoms, 48 k-points): 14 s (bands at 31 k-points) and 16 s (bands at 90 k-points) on 4 vCPUs.", "Together these used 7.1 vCPU-minutes."]}}